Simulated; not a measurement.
{"formula": "NiCl2·2H2O", "space_group": "C2/m", "property": "altermagnetism and spin splitting", "method": {"name": "r²SCAN+U+rVV10 (U = 2.4 eV on Ni)", "program": "dft", "known_error": "Its classing of a given order agreed with a second analysis for all 137 antiferromagnets in our tests, so it is as sure as the calculated order and structure."}, "notes": ["These values belong to the calculated collinear order, which may well not be the real one, and another order would have others.", "The remaining notes are on the crystal's structure and ground state.", "In our tests on oxides of divalent Mn or Ni, the gap in r²SCAN with a U was mostly too narrow, by up to 1.8 eV.", "r²SCAN+U+rVV10 can choose the wrong magnetic order, or give one to a crystal that really has none."], "structure": {"cell": {"a": 7.004, "b": 8.559, "c": 3.481, "beta": 97.37}, "sites": [["Ni", "2a", 0, 0, 0], ["O", "4g", 0, 0.2362, 0], ["H", "8j", 0.0871, 0.3028, 0.1674], ["Cl", "4i", 0.241, 0, 0.5527]], "relaxed_in": "r²SCAN+U+rVV10 (U = 2.4 eV on Ni)", "starting_structure": "a calculated one from the Open Quantum Materials Database"}, "values": {"is_altermagnet": false, "largest_spin_moment_within_a_sphere_μB": 1.68}, "ground_state": {"method": "r²SCAN+U+rVV10", "program": "dft", "energy_above_hull_meV_per_atom": 3, "magnetic_order": "antiferromagnetic"}, "notes_on_the_results": {"notes": ["In the calculated order, spins are parallel out to 3.48 Å, and opposed in all of the Ni–Ni pairs at 5.53 Å and in all at 6.29 Å. The real crystal's pattern can be another.", "It isn't an altermagnet, since a translation takes one spin's atoms to the other's, which makes the two spins' bands the same at every k-point. None of the orders that were searched is one."]}}